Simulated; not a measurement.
{"formula": "Cu3N", "space_group": "Pm-3m", "property": "relaxed structure and ground state", "method": {"name": "PBE", "program": "dft", "in_general": "The crystal is relaxed with density functional theory in a plane-wave PAW code, using PBE, a GGA functional, with spin. DFT starts from a learned potential's guess (PET-MAD or PET-OMat) where that lies near the starting structure, and from the starting structure too where the guess goes far. A few collinear magnetic orders are tried wherever a moment survives, and the relaxation keeps the starting symmetry unless such an order lowers it. All this is at 0 K, for perfectly ordered crystals, without zero-point energy, spin–orbit coupling, a Hubbard U or long-range dispersion forces."}, "structure": {"cell": {"a": 3.827}, "sites": [["Cu", "3c", 0, 0.5, 0.5], ["N", "1b", 0.5, 0.5, 0.5]], "relaxed_in": "PBE", "starting_structure": "a measured one from the Crystallography Open Database", "before_relaxation": {"space_group": "Pm-3m", "cell": {"a": 3.814}, "sites": [["Cu", "3c", 0, 0.5, 0.5], ["N", "1b", 0.5, 0.5, 0.5]]}}, "values": {"volume_Å3_per_atom": 14.02, "density_g_per_cm3": 6.06, "formation_energy_eV_per_atom": 0.301, "band_gap_eV": 0.22, "least_direct_gap_eV": 0.75, "magnetic_order": "none"}, "measured": ["Measured at an unlisted temperature: a = 3.814 Å (Zachwieja and Jacobs, Journal of the Less-Common Metals 161, 175, 1990; COD 1536894). The relaxed volume is 1.0% larger."], "notes_on_the_results": {"notes": ["Relaxed Cu₃N: space group Pm-3m, 4 atoms in the primitive cell, 14.02 Å³ per atom, 6.06 g/cm³", "Neighbours: Cu has 2 N at 1.91 Å (180° apart) and 8 Cu at 2.71 Å. N has 6 Cu at 1.91 Å [NCu₆ octahedron].", "Formation energy: 0.301 eV per atom, from fcc Cu (space group Fm-3m) and N₂ molecules.", "Magnetism: no moments survive from a start with parallel spins.", "Band gap (PBE): 0.22 eV, indirect, from R to M. The least direct gap is 0.75 eV, at a point near k = (0.5, 0.5, 0.28). Here k is in the reciprocal axes of the conventional cell."]}, "run_times": {"this_calculation": ["PBE single point, 5 runs (4 atoms): from 3 s (256 k-points, spin-polarised) to 5 s (256 k-points, light settings) on 4 vCPUs, summing to 18 s.", "PBE relaxation (4 atoms, 686 k-points, 5 steps): 4 s on 4 vCPUs (AMD EPYC).", "PBE single point with band energies, 2 runs (4 atoms, 500 k-points): 3 s (bands at 13 k-points) and 5 s (bands at 86 k-points) on 4 vCPUs.", "Together these used 2.0 vCPU-minutes."]}}